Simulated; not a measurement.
{"formula": "LaFeIrGe2", "space_group": "I-4m2", "property": "magnetocrystalline anisotropy and orbital moments", "method": {"name": "r²SCAN with spin–orbit coupling, in the projected form, by second variation, summed by tetrahedra", "program": "dft", "known_error": "On 20 ferromagnetic metals in our tests, given their measured structures and orders, it had the measured easy direction for 16 and the anisotropy constant within a factor of two for 10, but another order can reverse its sign. r²SCAN has no unique form for spins that can tilt. On 60 random magnets with small cells, in the DFT code but with smearing, older PAW data and coarser k-meshes, the spin–orbit part in its multicollinear form, which we trust less, differed from the projected form's by a median of 21%, and had the other sign for 6. In the projected form, second variation came within 10% of self-consistent runs for 56 of the 58 of those that had both."}, "notes": ["In the calculated order, spins are opposed in all of the Fe–Fe pairs at 4.18 Å and in none at 5.91 Å. The real crystal's pattern can be another.", "With so heavy an element, second variation can be a third off a self-consistent result.", "The anisotropy is for 0 K, and includes the dipolar energy. We haven't tested the orbital moments against measurements.", "The remaining notes are on the crystal's structure and ground state.", "r²SCAN puts the magnetic metals Cr, Fe and Co too low in energy beside many of their compounds, so one that has been made can seem unstable, most of all where that element is among its competing phases.", "r²SCAN can give a metal moments that are too large, or that the real one lacks, and can choose the wrong order."], "caution": "The crystal's structure or ground state is in some doubt; see the notes after the results.", "values": {"anisotropy_constant_MJ_per_m3": 3.56, "anisotropy_energy_meV_per_magnetic_atom": 2.1, "easy_axis": "c", "hard_axis": "[1 −1 0]", "direction_is_clear_of_the_k_point_error": true, "orbital_moments_μB": {"spins along c": {"Fe": 0.055, "Ir": 0.024}, "spins along [110]": {"Fe": 0.129, "Ir": 0.048}}}, "structure": {"cell": {"a": 4.18, "c": 10.657}, "sites": [["La", "2a", 0, 0, 0], ["Fe", "2c", 0, 0.5, 0.25], ["Ir", "2d", 0, 0.5, 0.75], ["Ge", "4e", 0, 0, 0.3735]], "relaxed_in": "r²SCAN", "starting_structure": "a guess, made by putting other elements into a structure that a learned potential had relaxed, and scaling its cell"}, "ground_state": {"method": "r²SCAN", "program": "dft", "energy_above_hull_meV_per_atom": 77, "magnetic_order": "antiferromagnetic"}, "notes_on_the_results": {"notes": ["Spin–orbit coupling is added to the collinear state by second variation. In r²SCAN the spin moments within atomic spheres are Fe ±2.90, Ir ±0.10 μB.", "The easiest direction is c. Spins along [110] cost 2.07 meV per magnetic atom more, and along [1 −1 0], the hardest, 2.26. The barrier between the first two is K = 3.56 MJ/m³, to within about 0.22 from the k-points and how they are summed. The order has less symmetry than the crystal, and this is for the domain whose spins are reversed by the shortest step along [1 −1 1] and kept by that along [111].", "In meV per magnetic atom, the energy along [110] less that along c is made of +2.23 from spin–orbit coupling in second variation with smearing, −0.17 from removing the smearing and +0.01 from the dipolar fields between the atoms (without a sample's shape). Half the change in each element's spin–orbit energy is La −0.02, Fe −0.46, Ir +2.64, Ge +0.01. That splits what two elements cause together equally between them, and would add up to the first part if second order were exact.", "Orbital moments are means over a site's atoms, projected on orthogonalised (Löwdin) atomic orbitals, in second variation, and positive where parallel to the atom's spin.", "The dipolar part is summed over the spin density of the run without spin–orbit coupling. It leaves out each atom's field on itself, taking an atom to be all the points that lie nearest to it.", "In its projected form, r²SCAN sees the spin density only along the direction that is being tested, so a tilt of the spins away from that direction has no exchange field.", "The finest k-mesh has 2,048 points. The directions' energies are summed on it by tetrahedra, which have no smearing but converge more slowly with the k-mesh. The density, the spin and orbital moments and the elements' shares have a Gaussian smearing of 0.1 eV. The PAW data and the cutoff, of 627 eV, are the defaults of the DFT code.", "The remaining notes are on the crystal's structure and ground state.", "In its magnetic order, a distortion strains the crystal by up to 0.7%, which is averaged out in the structure that is given."]}, "run_times": {"this_property": ["r²SCAN single point (10 atoms, 256 k-points, spin-polarised): 30 s on 8 vCPUs (Intel Xeon).", "NumPy and SciPy, dipolar sum over the spin density: 3 s on 8 vCPUs (Intel Xeon).", "r²SCAN single point with force-theorem magnetic anisotropy, continued from the converged state, 2 runs (10 atoms, 256 k-points, spin-polarised): 85 s and 5.5 min (2,048-point k-mesh for the non-self-consistent bands) on 8 vCPUs (Intel Xeon).", "Together these used 60 vCPU-minutes."]}}